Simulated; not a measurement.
{"formula": "LiGaF4", "space_group": "Cmmm", "property": "Bader charges", "method": {"name": "r²SCAN, with Bader's analysis of the density", "program": "our DFT code", "known_error": "In our tests on over 100 crystals, our DFT code's and VASP's mean charges of an element differed by 0.01 e in the median, and by about 0.3 e at most, in perchlorates, where our DFT code's match a calculation with all the electrons."}, "notes": ["A Bader charge is not an oxidation state: in a salt it's usually smaller, and in an alloy it also counts how the atoms share the space.", "Our own script averages the atoms' charges, and gives any maximum of the density on a bond between two like atoms of a non-metal or metalloid to those atoms.", "The remaining notes are on the crystal's structure and ground state.", "The gap of a halide in r²SCAN is typically 25 to 35% too narrow, by our tests."], "structure": {"cell": {"a": 6.279, "b": 6.667, "c": 2.981}, "sites": [["Li", "2a", 0, 0, 0], ["Ga", "2c", 0.5, 0, 0.5], ["F", "4h", 0.2085, 0, 0.5], ["F", "4i", 0, 0.3125, 0]], "relaxed_in": "r²SCAN", "starting_structure": "a calculated one, made by putting other elements into a structure from the Materials Project or the Crystallography Open Database and relaxing it with the learned potential PET-OMat"}, "values": {"mean_charges_e": {"Li": 0.92, "Ga": 2.2, "F": -0.78}, "mean_basin_volumes_Å3": {"Li": 2.9, "Ga": 6.6, "F": 13.2}}, "ground_state": {"method": "r²SCAN", "program": "our DFT code", "energy_above_hull_meV_per_atom": 8, "magnetic_order": "none"}, "notes_on_the_results": {"notes": ["The remaining notes are on the crystal's structure and ground state.", "The crystal lies 8 meV per atom above another structure of this formula, one built by analogy with a form of LiCuF₄, in space group P2_1/c."]}, "run_times": {"this_property": ["Our DFT code, r²SCAN single point with Bader charges (6 atoms, 576 k-points): 10 s on 4 vCPUs (Intel Xeon)."]}}